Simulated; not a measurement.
{"formula": "SrCaMgP2", "space_group": "Cmc2_1", "property": "relaxed structure and formation energy", "method": {"name": "r²SCAN+rVV10", "program": "dft", "known_error": "On compounds with a large volume per atom in our tests, it missed measured formation enthalpies by 0.06 eV per atom and volumes by 1.7% on average. Its competing phases and elements may have used one too. Put on one zero, their energies agreed within 0.13 meV per atom in nine of ten, but about one magnetic run in fifty ended in another state."}, "notes": ["A learned potential took the relaxation's first steps, and DFT finished it. No distortion of lower symmetry was looked for, except any that an order of spins or orbitals brings, so the crystal may be unstable against one.", "The hull is built from a list of measured and predicted phases of these elements, in the same method. Most of those were relaxed by a learned potential and then loosely by DFT, which in a few left the potential's cell as it was.", "A label such as P1 counts that element's sites, in the structure's order.", "Our list of phases has no other structure of this formula, so none was compared.", "The gap in r²SCAN+rVV10 is typically 20 to 30% too narrow, by our tests."], "structure": {"cell": {"a": 4.263, "b": 16.576, "c": 6.967}, "sites": [["Sr", "4a", 0, 0.2002, 0], ["Ca", "4a", 0, 0.0303, 0.3127], ["Mg", "4a", 0, 0.4048, 0.1521], ["P", "4a", 0, 0.1683, 0.5574], ["P", "4a", 0, 0.4431, 0.5201]], "relaxed_in": "r²SCAN+rVV10", "before_relaxation": {"source": "a calculated one from the Open Quantum Materials Database", "space_group": "Cmc2_1", "cell": {"a": 4.273, "b": 16.603, "c": 7.058}, "sites": [["Sr", "4a", 0, 0.201, 0], ["Ca", "4a", 0, 0.0312, 0.3214], ["Mg", "4a", 0, 0.4054, 0.1608], ["P", "4a", 0, 0.1684, 0.5665], ["P", "4a", 0, 0.4428, 0.5278]]}}, "values": {"formation_energy_eV_per_atom": -1.274, "energy_above_hull_meV_per_atom": 0, "cohesive_energy_eV_per_atom": 3.89, "band_gap_eV": 1.41, "gap_is_direct": false, "least_direct_gap_eV": 1.67, "density_g_per_cm3": 2.89, "volume_Å3_per_atom": 24.62, "magnetic_order": "none", "dimensions_of_bonding": 3, "is_polar": true, "nearest_neighbours_Å": {"Mg–P": 2.54, "Ca–P": 2.85, "Sr–P": 3.07}, "neighbours": {"Sr": "6 P (5 at 3.07 to 3.19 and 1 at 3.92 Å), 3 Mg (1 at 3.55 and 2 at 3.67 Å) and 1 Ca at 3.56 Å [SrP₆ octahedron, uneven bonds, angles 82 to 104°]", "Ca": "5 P (1 at 2.85, 2 at 2.95 and 2 at 2.98 Å) [CaP₅ square pyramid]", "Mg": "4 P (2 at 2.54, 1 at 2.64 and 1 at 2.68 Å) [MgP₄ tetrahedron, angles 96 to 114°]", "P1": "2 Mg at 2.54 Å (114° apart), 1 Ca at 2.85 Å and 4 Sr (2 at 3.07, 1 at 3.13 and 1 at 3.92 Å)", "P2": "2 Mg at 2.64 and 2.68 Å (124° apart), 4 Ca (2 at 2.95 and 2 at 2.98 Å) and 2 Sr at 3.19 Å"}, "shortest_distances_of_other_pairs_Å": {"Ca–Mg": 3.18, "Ca–Ca": 3.63}, "lowest_mixture_of_other_formulas": [{"formula": "SrCa2P2", "space_group": "P-3m1", "share_of_atoms": 0.5, "formation_energy_eV_per_atom": -1.351, "structure_is_from": "Alexandria"}, {"formula": "SrMg2P2", "space_group": "P-3m1", "share_of_atoms": 0.5, "formation_energy_eV_per_atom": -1.156, "structure_is_by_analogy": true}], "energy_above_that_mixture_meV_per_atom": -20}, "notes_on_the_results": {"notes": ["Through its 6 P, Sr shares a face with 1 Ca, edges with 6 Sr, 1 Ca and 3 Mg, and corners with 2 Sr (Sr–P–Sr 163°), 7 Ca and 6 Mg. Through its 5 P, Ca shares a face with 1 Sr, edges with 1 Sr, 4 Ca and 4 Mg, and corners with 7 Sr, 4 Ca (Ca–P–Ca 141°) and 2 Mg. Through its 4 P, Mg shares edges with 3 Sr and 4 Ca, and corners with 6 Sr, 2 Ca and 4 Mg (Mg–P–Mg 114 to 124°).", "The formation energy is relative to fcc Sr (ferromagnetic in r²SCAN+rVV10, unlike the real metal; the moments lower that metal by about 8 meV per Sr atom), fcc Ca, hcp Mg and black P (measured enthalpies usually start from red P or else from white P, which lies higher).", "The relaxed crystal is itself among the listed phases, one from OQMD.", "No moments survive from a start with parallel spins.", "The band gap is indirect, from Γ to the zone-boundary point k = (0, 1, 0). The least direct gap lies at a point near k = (0, 0.67, 0). Here k is in the reciprocal axes of the conventional cell."]}, "run_times": {"relaxation_and_ground_state": ["The learned potential PET-MAD, first guess at the structure, which DFT may not use (10 atoms): 12 s on 4 vCPUs (AMD EPYC).", "r²SCAN+rVV10 single point, 2 runs (10 atoms): 20 s (48 k-points, spin-polarised) and 23 s (162 k-points) on 4 vCPUs (AMD EPYC).", "r²SCAN+rVV10 relaxation (10 atoms, 48 k-points, 5 steps): 24 s on 4 vCPUs (AMD EPYC).", "r²SCAN+rVV10 single point with band energies (10 atoms, 48 k-points, bands at 67 k-points): 22 s on 16 vCPUs (AMD EPYC).", "r²SCAN+rVV10 single point with band energies, 2 runs (10 atoms, 48 k-points): 10 s (bands at 7 k-points) and 12 s (bands at 8 k-points) on 4 vCPUs (AMD EPYC).", "Together these used 13 vCPU-minutes."]}}